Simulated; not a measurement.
{"formula": "Ba5Sc6O14", "space_group": "Cmc2_1", "property": "relaxed structure and formation energy", "method": {"name": "r²SCAN", "program": "dft", "known_error": "On oxides and halides in our tests, it missed measured formation enthalpies by 0.07 eV per atom and volumes by 1% on average. Its competing phases and elements may have used any of our builds. Put on one zero, their energies agreed within 0.13 meV per atom in nine of ten, but about one magnetic run in fifty ended in another state."}, "notes": ["A learned potential took the relaxation's first steps, and DFT finished it. No distortion of lower symmetry was looked for, except any that an order of spins or orbitals brings, so the crystal may be unstable against one.", "The hull is built from a list of measured and predicted phases of these elements, in the same method. Most of those were relaxed by a learned potential and then loosely by DFT, which in a few left the potential's cell as it was.", "In our tests the cohesive energies of 22 transition metals missed by 0.4 eV per atom on average, and a compound carries its elements' errors in proportion.", "A label such as Ba1 counts that element's sites, in the structure's order.", "The formation energy is relative to bcc Ba, hcp Sc (ferromagnetic in r²SCAN, unlike the real metal; the moments lower that metal by about 40 meV per Sc atom) and O₂ molecules.", "Our list of phases has no other structure of this formula, so none was compared.", "The relaxed crystal is itself among the listed phases, one from the Materials Project.", "The gap in r²SCAN is typically 20 to 30% too narrow, by our tests."], "values": {"formation_energy_eV_per_atom": -3.364, "energy_above_hull_meV_per_atom": 128, "cohesive_energy_eV_per_atom": 6.33, "band_gap_eV": 4.16, "gap_is_direct": true, "least_direct_gap_eV": 4.16, "density_g_per_cm3": 4.26, "volume_Å3_per_atom": 18.39, "magnetic_order": "none", "dimensions_of_bonding": 3, "is_polar": true, "nearest_neighbours_Å": {"Sc–O": 1.93, "Ba–O": 2.6}, "neighbours": {"Ba1": "8 O (6 at 2.61 to 3.02 and 2 at 3.46 Å) [1 more O at 4.05 Å]", "Ba2": "6 O at 2.61 to 2.88 Å [distorted BaO₆ trigonal prism; 1 more O at 3.66 Å]", "Ba3": "7 O at 2.60 to 3.22 Å", "Sc1, Sc2, Sc3 and Sc4": "4 O at 1.93 to 2.02 Å [ScO₄, with angles of 97 to 120°]", "O1": "2 Sc at 1.96 Å (137° apart) and 1 Ba at 2.75 Å", "O2 and O7": "1 Sc at 1.93 to 1.95 Å and 3 Ba at 2.60 to 2.81 Å", "O3": "2 Sc at 1.98 and 1.99 Å (147° apart) and 2 Ba at 2.67 Å", "O4": "1 Sc at 1.95 Å and 4 Ba (2 at 2.88 and 2 at 2.89 Å)", "O5": "2 Sc at 1.99 and 2.00 Å (117° apart) and 2 Ba at 3.02 and 3.12 Å", "O6 and O8": "2 Sc at 1.98 to 2.02 Å (119 to 122° apart) and 2 Ba at 2.62 to 2.74 Å", "O9": "2 Sc at 1.98 and 2.01 Å (113° apart) and 3 Ba (1 at 2.87, 1 at 3.22 and 1 at 3.46 Å)"}, "shortest_distances_of_other_pairs_Å": {"Sc–Sc": 3.31, "Ba–Sc": 3.58, "Ba–Ba": 3.63}, "lowest_mixture_of_other_formulas": [{"formula": "Ba3Sc4O9", "space_group": "R-3", "share_of_atoms": 0.853, "formation_energy_eV_per_atom": -3.522, "structure_is_by_analogy": true}, {"formula": "Ba3Sc2O6", "space_group": "I4/mmm", "share_of_atoms": 0.147, "formation_energy_eV_per_atom": -3.325, "structure_is_from": "OQMD"}], "energy_above_that_mixture_meV_per_atom": 128}, "structure": {"cell": {"a": 12.933, "b": 12.187, "c": 11.664}, "sites": [["Ba", "4a", 0, 0.0198, 0], ["Ba", "8b", 0.1402, 0.3266, 0.0441], ["Ba", "8b", 0.1563, 0.3769, 0.4769], ["Sc", "4a", 0, 0.2021, 0.2934], ["Sc", "4a", 0, 0.487, 0.7674], ["Sc", "8b", 0.1412, 0.1496, 0.7326], ["Sc", "8b", 0.242, 0.0985, 0.2647], ["O", "4a", 0, 0.1326, 0.6734], ["O", "4a", 0, 0.1955, 0.1278], ["O", "4a", 0, 0.3609, 0.3285], ["O", "4a", 0, 0.4976, 0.6005], ["O", "8b", 0.1274, 0.1455, 0.3682], ["O", "8b", 0.1287, 0.4363, 0.8491], ["O", "8b", 0.1566, 0.1467, 0.8989], ["O", "8b", 0.218, 0.2775, 0.6644], ["O", "8b", 0.2214, 0.0269, 0.6597]], "relaxed_in": "r²SCAN", "before_relaxation": {"source": "a calculated one from the Alexandria database", "space_group": "Cmc2_1", "cell": {"a": 13.08, "b": 12.328, "c": 11.78}, "sites": [["Ba", "4a", 0, 0.0218, 0], ["Ba", "8b", 0.1407, 0.3275, 0.0464], ["Ba", "8b", 0.1566, 0.3759, 0.4763], ["Sc", "4a", 0, 0.2018, 0.2932], ["Sc", "4a", 0, 0.4878, 0.7698], ["Sc", "8b", 0.1409, 0.148, 0.7338], ["Sc", "8b", 0.2438, 0.0998, 0.2651], ["O", "4a", 0, 0.128, 0.6766], ["O", "4a", 0, 0.1973, 0.1282], ["O", "4a", 0, 0.3601, 0.3297], ["O", "4a", 0, 0.4979, 0.6034], ["O", "8b", 0.1277, 0.1456, 0.3663], ["O", "8b", 0.1286, 0.437, 0.8508], ["O", "8b", 0.1562, 0.148, 0.8998], ["O", "8b", 0.2154, 0.2767, 0.665], ["O", "8b", 0.2224, 0.0264, 0.6625]]}}, "notes_on_the_results": {"notes": ["Through its 8 O, Ba1 shares edges with 4 Ba and 3 Sc, and corners with 4 Ba and 7 Sc. Through its 6 O, Ba2 shares a face with 1 Ba, edges with 3 Ba and 1 Sc, and corners with 2 Ba (Ba–O–Ba 111 to 135°) and 7 Sc. Through its 7 O, Ba3 shares a face with 1 Ba, edges with 3 Ba and 3 Sc, and corners with 2 Ba and 6 Sc. Through its 4 O, each Sc shares edges with 1 to 3 Ba, and corners with 3 to 7 Ba and 3 to 4 Sc (Sc–O–Sc 113 to 147°).", "No moments survive from a start with parallel spins.", "The band gap is direct, at Γ. The valence bands are as high at a point near k = (0.67, 0, 0), to within 0.01 eV. Here k is in the reciprocal axes of the conventional cell."]}, "run_times": {"relaxation_and_ground_state": ["The learned potential PET-MAD, first guess at the structure, which DFT may not use (50 atoms): 14 s on 4 vCPUs (Intel Xeon).", "r²SCAN single point (50 atoms, 16 k-points, spin-polarised): 31 s on 16 vCPUs (AMD EPYC).", "r²SCAN single point (50 atoms, 54 k-points): 4 s on one H100 GPU.", "r²SCAN relaxation (50 atoms, 16 k-points, 6 steps): 63 s on 4 vCPUs (AMD EPYC 9R45).", "r²SCAN single point with band energies (50 atoms, 16 k-points, bands at 40 k-points): 59 s on 16 vCPUs (Intel Xeon).", "r²SCAN single point with band energies (50 atoms, 16 k-points, bands at 18 k-points): 4 s on one H100 GPU.", "Together these used 29 vCPU-minutes and 8 s of an H100."]}}